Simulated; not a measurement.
{"formula": "TlPu2F7", "space_group": "Cmmm", "property": "band gap", "method": {"name": "HSE06, without phonons or spin–orbit coupling", "program": "dft", "known_error": "We have no test on such magnets, and in our tests on four magnetic dioxides of actinides HSE06 missed the measured gap by 0.3 eV on average."}, "notes": ["Spin–orbit coupling, which is left out, may narrow this gap.", "In our tests on 202 insulators with thallium, it took 0.15 eV off the gap in the median, and up to 1.0.", "HSE06 with spin–orbit coupling isn't set up here for magnets.", "Coordinates of k are in the reciprocal axes of the conventional cell.", "The remaining notes are on the crystal's structure and ground state.", "A partly filled 5f shell has several states in r²SCAN, and a calculation can end in one that is up to 0.1 eV per atom above the lowest, with another gap and another ranking of the magnetic orders.", "r²SCAN puts the filled 5f levels of plutonium too high and the empty ones too low, so the real gap may be much wider than r²SCAN's, as it was by 1.5 to 2 eV in our tests of three dioxides.", "The ground state's two gaps alone don't show whether spin–orbit coupling has inverted the bands.", "r²SCAN can choose the wrong magnetic order, or give one to a crystal that really has none."], "caution": "The crystal's structure or ground state is in some doubt; see the notes after the results.", "values": {"band_gap_eV": 3.25, "gap_type": "direct", "valence_top_at": "zone-boundary point k = (0.5, 0.5, 0)", "conduction_bottom_at": "zone-boundary point k = (0.5, 0.5, 0)", "least_direct_gap_eV": 3.25, "band_gap_with_spin_orbit_eV": null}, "structure": {"cell": {"a": 7.352, "b": 11.891, "c": 4.532}, "sites": [["Tl", "2a", 0, 0, 0], ["Pu", "4j", 0, 0.3075, 0.5], ["F", "2c", 0.5, 0, 0.5], ["F", "4i", 0, 0.289, 0], ["F", "8q", 0.1873, 0.1441, 0.5]], "relaxed_in": "r²SCAN", "starting_structure": "a calculated one from the Alexandria database"}, "ground_state": {"method": "r²SCAN", "program": "dft", "energy_above_hull_meV_per_atom": 108, "band_gap_eV": 1.27, "band_gap_with_spin_orbit_eV": 0.61, "magnetic_order": "antiferromagnetic"}, "notes_on_the_results": {"notes": ["The valence bands are as high at Γ, to within 0.01 eV.", "The remaining notes are on the crystal's structure and ground state.", "The ground state's moments on plutonium are the spins alone, without the orbital moments that spin–orbit coupling brings. The real moments on plutonium, and their order, may be quite different, or they may vanish."]}, "run_times": {"this_property": ["HSE06 single point with band energies, 2 runs (10 atoms, 45 k-points, bands at 9 k-points, spin-polarised): 6.6 to 7.1 min each on 16 vCPUs (Intel Xeon).", "PBEsol+U single point, 2 runs (10 atoms, 16 k-points, spin-polarised): 14 to 24 s each on 4 vCPUs (Intel Xeon).", "PBEsol+U search for the lowest filling of the orbitals (10 atoms, 16 k-points, spin-polarised, light settings): 40 s on 4 vCPUs (Intel Xeon).", "Together these used 3.7 vCPU-hours."]}}